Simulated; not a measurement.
{"formula": "Al4SbAs3", "space_group": "P-43m", "property": "effective masses", "method": {"name": "r²SCAN+rVV10 without spin–orbit coupling or phonons, as the bare bands' conductivity masses, averaged over each edge's carriers at 300 K", "program": "The DFT code and BoltzTraP2 26.3.1", "known_error": "In our tests against HSE06 with spin–orbit coupling, r²SCAN's mean masses were 8% off for the electrons of 12 semiconductors and 13% off for the holes of nine, which were mostly too light."}, "notes": ["The distance to the next band is the least at one k-point, among the states within 0.1 eV of the edge.", "Spin–orbit coupling on its heavy atoms can change the masses markedly.", "Spin–orbit coupling splits a degenerate valence top, and in our tests on nine cubic crystals made the holes' density-of-states mass 1.8 times lighter.", "The remaining notes are on the crystal's structure and ground state.", "Without spin–orbit coupling, a narrow gap in r²SCAN+rVV10 of a compound of Sb, Te, Hg or Tl can be too wide as well as too narrow.", "With spin–orbit coupling a gap in r²SCAN+rVV10 is usually too narrow, so it needn't be nearer the real one than the gap without."], "structure": {"cell": {"a": 5.79}, "sites": [["Al", "4e", 0.2591, 0.2591, 0.2591], ["Sb", "1a", 0, 0, 0], ["As", "3c", 0, 0.5, 0.5]], "relaxed_in": "r²SCAN+rVV10", "starting_structure": "an ordered model of a disordered alloy, made by putting other elements into a structure from the Materials Project or the Crystallography Open Database and relaxing it with the learned potential PET-OMat"}, "values": {"electron_mass_mₑ": 0.23, "electron_density_of_states_mass_mₑ": 0.21, "effective_density_of_conduction_states_at_300_K_per_cm3": 2.5e+18, "conduction_bottom_at": "Γ", "distance_to_the_next_conduction_band_eV": 0.6, "hole_mass_mₑ": 0.48, "hole_density_of_states_mass_mₑ": 1.7, "effective_density_of_valence_states_at_300_K_per_cm3": 5.6e+19, "valence_top_at": "Γ", "distance_to_the_next_valence_band_eV": 0.0}, "ground_state": {"method": "r²SCAN+rVV10", "program": "dft", "energy_above_hull_meV_per_atom": 30, "magnetic_order": "none"}, "notes_on_the_results": {"notes": ["Three bands meet at the valence top."]}, "run_times": {"this_property": ["r²SCAN+rVV10 single point with band energies, 3 runs (8 atoms, 54 k-points): from 6 s (bands at 1 k-point) to 15 s (bands at 81 k-points) on 4 vCPUs (AMD EPYC), summing to 30 s.", "r²SCAN+rVV10 single point with band energies, 4 runs (8 atoms, 54 k-points): from 5 s (bands at 253 k-points) to 11 s (bands at 320 k-points) on 16 vCPUs (AMD EPYC), summing to 30 s.", "BoltzTraP2, band interpolation and Boltzmann transport (8 atoms, 4 bands, 494 irreducible k-points): 12 s on 4 vCPUs (Intel Xeon).", "Together these used 11 vCPU-minutes."]}}